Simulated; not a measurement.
{"formula": "CdIn4As4S", "space_group": "R3m", "property": "point defect", "of": {"defect": "C on As's site", "site": ["As", "3a", 0, 0, 0.7481]}, "method": {"name": "r²SCAN+rVV10 supercell at one k-point, searched from several starting structures in PBEsol, corrected for its size, and set against HSE06's band edges", "program": "VASP 6.6.1, with our DFT code for the band edges and the permittivity, and pydefect 0.10.1 for the correction", "known_error": "Twenty-four acceptors' levels were 0.26 eV from measured ones on average, and mostly too deep; formation energies were 0.5 eV off for Schottky and Frenkel pairs, nearly all in halides, and a like calculation of neutral oxygen vacancies was 0.8 eV off."}, "notes": ["Only the nearest neighbours are listed, so longer bonds may be left out."], "caution": "Some of these results are doubtful; see the notes after them.", "structure": {"cell": {"a": 4.275, "c": 52.262}, "sites": [["Cd", "3a", 0, 0, 0], ["In", "3a", 0, 0, 0.1996], ["In", "3a", 0, 0, 0.3983], ["In", "3a", 0, 0, 0.6003], ["In", "3a", 0, 0, 0.7988], ["As", "3a", 0, 0, 0.1489], ["As", "3a", 0, 0, 0.5496], ["As", "3a", 0, 0, 0.7481], ["As", "3a", 0, 0, 0.9504], ["S", "3a", 0, 0, 0.3504]], "relaxed_in": "r²SCAN+rVV10", "starting_structure": "a calculated one from the Materials Project"}, "values": {"host_band_gap_eV": 0.47, "stable_charges": [0, -1], "transition_levels": [{"charges": "0/-1", "above_valence_band_eV": 0.04, "below_conduction_band_eV": 0.44, "kind": "shallow acceptor"}], "formation_energy_with_fermi_level_at_valence_band_top_eV": {"0": 2.43, "-1": 2.47}, "formation_energy_with_fermi_level_in_mid_gap_eV": 2.23, "growth_for_these_energies": {"favours_the_defect": "most", "chemical_potentials_from_elements_at_0_K_eV": {"C": 0.0, "As": -0.72}, "in_equilibrium_with": ["the phases into which the crystal would decompose, in its place", "elemental C", "elemental In", "solid InAs from the Materials Project"]}}, "ground_state": {"method": "r²SCAN+rVV10", "program": "our DFT code", "energy_above_hull_meV_per_atom": 13, "magnetic_order": "none"}, "notes_on_the_results": {"notes": ["Charges from +1 to −1 were calculated, in a supercell of 70 atoms whose images lie 11.3 Å apart. There, at one mean-value k-point, away from Γ, VASP relaxed twelve defect structures with PBEsol, and then, with r²SCAN+rVV10, the best at each charge that the defect held. A relaxation stops, often at its first step in the second functional, once it is predicted to gain under 4 meV more in the first or 8 meV in the second, and that gain is counted. One that runs out of steps may have up to 50 meV left. The size correction (after Kumagai and Oba) uses a static permittivity of 12.6 to 12.9 by axis, from our DFT code's perturbation theory with r²SCAN. That functional gives this crystal a direct gap of only 0.19 eV, so the permittivity is a rough one, from a coarse k-mesh that avoids the points of high symmetry. Of three sites it is on the one that is lowest at a charge of −1, by 0.19 and 0.63 eV in PBEsol. Its other charges were started only there, and on another site its levels may differ. Of the four sites that As has, only three were calculated.", "Aligned by the mean electrostatic potential, HSE06's valence-band top lies 0.14 eV below r²SCAN+rVV10's, and its conduction-band bottom 0.17 eV above r²SCAN+rVV10's, whose gap is 0.16 eV with the supercell's settings. Unless it is said below, a deep level stays put while those edges move, so its depth changes by that edge's shift.", "The level (0/−1) is shallow: no deeper state of its hole was found by a search that began in PBEsol, and a hydrogen-like model with a calculated band mass of 0.44 free-electron masses binds it by roughly 0.036 eV.", "At a charge of −1, it has 4 In at 2.21 to 2.25 Å, where As had 4 In at 2.61 to 2.65 Å.", "These energies put the crystal 13 meV per atom above its competing phases of other formulas, which is within the functional's error, so it is taken as level with them, which narrows the chemical potentials' range or fixes them.", "With the Fermi level at the valence-band top, the formation energy is 4.53 eV at a charge of +1. By these runs that charge is never stable, and in a larger cell the defect may not keep it.", "The remaining notes are on the crystal's structure and ground state.", "In r²SCAN+rVV10, a gap as narrow as this crystal's is often half the real one, or less."]}, "run_times": {"this_property": ["Our DFT code, r²SCAN single point, 2 runs (10 atoms): 8 s (49 k-points) and 16 s (169 k-points) on 4 vCPUs (AMD EPYC).", "Our DFT code, r²SCAN single point with band energies, 4 runs (10 atoms, 100 k-points): from 12 s (bands at 8 k-points) to 32 s (bands at 55 k-points) on 4 vCPUs, summing to 70 s.", "Our DFT code, HSE06 single point (10 atoms, 64 k-points): 59 s on 16 vCPUs (AMD EPYC).", "Our DFT code, HSE06 single point with band energies (10 atoms, 64 k-points, bands at 3 k-points): 1.8 min on 16 vCPUs (AMD EPYC).", "Our DFT code, r²SCAN DFPT permittivity and Born charges with their ground state (10 atoms, 25 k-points): 3.0 min on 4 vCPUs (AMD EPYC 9R45).", "Our DFT code, r²SCAN DFPT Γ-point phonons with their ground state (10 atoms, 25 k-points): 42 min on 4 vCPUs (Intel Xeon 6975P-C).", "pydefect, finite-size charge corrections, 11 runs: 2 to 3 s each on 4 vCPUs (AMD EPYC), summing to 27 s.", "Its runs, timed or not, include those on the perfect crystal, and any on an element, but not those behind its hull of competing phases."]}}